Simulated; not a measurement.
{"formula": "Zr2ZnAs", "space_group": "Amm2", "property": "plasma frequency and Fermi velocity", "method": {"name": "r²SCAN", "program": "The DFT code and BoltzTraP2 26.3.1", "known_error": "In our tests on 28 metals, its plasma frequencies missed the measured ones by 13% in the median and were mostly too high, most of all in the magnets Fe and FeSn, at 1.7 and 2.6 times the measured."}, "notes": ["BoltzTraP2 interpolated the bands from 475 irreducible k-points. The sums over the Fermi surface are at 300 K, without spin–orbit coupling. The plasma frequency is Drude's, unscreened. All electrons are taken to have one mean free path λ, which isn't calculated. Correlations that make electrons heavier are left out."], "structure": {"cell": {"a": 3.84, "b": 3.796, "c": 10.207}, "sites": [["Zr", "2a", 0, 0, 0], ["Zr", "2b", 0.5, 0, 0.2942], ["Zn", "2a", 0, 0, 0.7333], ["As", "2b", 0.5, 0, 0.57]], "relaxed_in": "r²SCAN", "starting_structure": "a calculated one from the Alexandria database"}, "values": {"plasma_frequency_eV": 3.69, "rms_fermi_velocity_1e5_m_per_s": 4.16, "resistivity_times_mean_free_path_1e-16_ohm_m2": 16.0, "lowest_plasma_frequency_eV": 3.14, "highest_plasma_frequency_eV": 4.47, "resistivity_times_mean_free_path_along_best_axis_1e-16_ohm_m2": 11.1, "resistivity_times_mean_free_path_along_worst_axis_1e-16_ohm_m2": 21.5}, "ground_state": {"method": "r²SCAN", "program": "dft", "energy_above_hull_meV_per_atom": 56, "magnetic_order": "none"}, "notes_on_the_results": {"notes": ["The plasma frequency is 4.47 eV along a, 3.33 along c and 3.14 along b, with a root mean square of 3.69. On their own k-mesh, these sums have 0.56 states per eV and atom at the Fermi level.", "The resistivity times λ is 11.1 × 10⁻¹⁶ Ω m² along a, 19.8 along c and 21.5 along b, with a harmonic mean of 16.0.", "The remaining notes are on the crystal's structure and ground state.", "Another structure of this formula, one from Alexandria in space group P2_1/m, lies 16 meV per atom below the crystal."]}, "run_times": {"this_property": ["r²SCAN single point with band energies, 3 runs (4 atoms, 576 k-points): from 21 s (bands at 170 k-points) to 30 s (bands at 475 k-points) on 4 vCPUs, summing to 76 s.", "BoltzTraP2, band interpolation and Boltzmann transport, 2 runs (4 atoms, 3 bands): 3 s (170 irreducible k-points) and 4 s (475 irreducible k-points) on 4 vCPUs (Intel Xeon).", "Together these used 5.5 vCPU-minutes."]}}